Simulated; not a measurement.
{"material": "amorphous Nb₀.₇B₀.₃O₂.₂ on GaN", "family": "amorphous insulators on GaN and silicon carbide", "design": {"channel": "GaN", "host": "Nb", "guest": "B", "share": 0.3, "nitrogen": 0}, "what": "one periodic stack of amorphous Nb₀.₇B₀.₃O₂.₂ and GaN(0001), with two interfaces", "formula": "Ga120Nb24B10H18N120O84", "method": "Quenched from the melt with the learned potential PET-MAD, and partly relaxed in r²SCAN with the channel's inner planes held. The barriers use this stack's line-up, HSE06 edges for the channel, and dielectric-dependent PBE0 edges for the vibrating glass. The channel is two mirrored halves, whose backs are capped with hydrogen and face each other across a gap.", "check_against_measurements": {"summary": "Barriers for holes were compared with 18 photoemission values from three groups, mostly of simple oxides on GaN. A change of insulator within one group's values was 0.63 eV off, against 1.03 eV for predicting no change, but among the metal oxides alone it was hardly better than predicting no change. Barriers for electrons failed the same check (1.6 eV off, no better than no change), and oxynitrides, the interface's own dipole and the other properties are unchecked.", "properties": {"barrier for holes": {"bar": "missed, with an error in a change of 0.63 eV, where 0.5 was allowed and predicting no change gives 1.03", "least_change_taken_as_resolved": "0.65 eV"}}, "failed": {"barrier for electrons": "an error in a change of 1.63 eV, against a bar of 0.50 and 1.60 for predicting no change"}}, "known_limit": "Against 12 measured cases on GaN and SiC, ten of this method's conduction edges were within about 0.8 eV, as often high as low. MgO's was about 3 eV too low, and that of an oxide of Al and Ti 1.5 eV too high. So a change in the barrier for electrons between insulators was no better than predicting none.", "caveats": ["By our own rule, a cell is partly crystallised if its cations' strongest Bragg peak is over half a perfect crystal's. Glassy ones have 0.15 to 0.4 of it, and some lie between.", "The hybrid's gaps of these glasses can miss those of real films by about 2 eV either way. Silica's is 9.9 eV against a measured 8.9 (Afanas'ev and Stesmans, 2000), and MgO's barriers on GaN are 2.3 eV for holes and 0.1 for electrons, against a measured 1.2 and 2.8 (Supardan and colleagues, 2019)."], "quench_ps": 13.8, "partly_crystallised": false, "strongest_bragg_peak_of_the_cations": 0.237, "barriers_ev": {"electrons": 1.247, "holes": 1.051}, "r2scan_gap_at_one_k_point_ev": 2.404, "largest_force_left_ev_angstrom": 0.127, "structure_from_learned_potential": {"lattice_angstrom": [[9.567, 5.524, 0.0], [-9.567, 5.524, 0.0], [0.0, 0.0, 50.651]], "sites_fractional": [["Ga", 0.0012, 0.4951, 0.5521], ["Ga", 0.164, 0.8251, 0.555], ["Ga", 0.0019, 0.0008, 0.5544], ["Ga", 0.1742, 0.3312, 0.5535], ["Ga", 0.3338, 0.6642, 0.5526], ["Ga", 0.3316, 0.1602, 0.5523], ["Ga", 0.5004, 0.4984, 0.5515], ["Ga", 0.6671, 0.8286, 0.5539], ["Ga", 0.4998, 0.9971, 0.5531], ["Ga", 0.6644, 0.3288, 0.554], ["Ga", 0.83, 0.6621, 0.5536], ["Ga", 0.8325, 0.1649, 0.5558], ["N", 0.1677, 0.6636, 0.5404], ["N", 0.3293, 0.992, 0.5411], ["N", 0.1676, 0.1633, 0.5402], ["N", 0.3344, 0.4991, 0.54], ["N", 0.5015, 0.8314, 0.5416], ["N", 0.4981, 0.3297, 0.5412], ["N", 0.6662, 0.6639, 0.5391], ["N", 0.8336, 0.999, 0.5426], ["N", 0.668, 0.1642, 0.5412], ["N", 0.8319, 0.4951, 0.5416], ["N", 0.9991, 0.8313, 0.5426], ["N", 0.0028, 0.3264, 0.542], ["Ga", 0.1671, 0.6668, 0.5023], ["Ga", 0.3324, 0.9983, 0.5026], ["Ga", 0.1667, 0.1663, 0.5023], ["Ga", 0.3333, 0.4998, 0.502], ["Ga", 0.5006, 0.833, 0.5028], ["Ga", 0.5, 0.333, 0.5025], ["Ga", 0.6668, 0.6668, 0.5018], ["Ga", 0.8334, 0.0002, 0.5034], ["Ga", 0.6674, 0.1665, 0.5028], ["Ga", 0.8326, 0.4994, 0.5028], ["Ga", 0.0, 0.8333, 0.5033], ["Ga", 0.0002, 0.3315, 0.503], ["N", 0.0, 0.5, 0.49], ["N", 0.1667, 0.8333, 0.49], ["N", 0.0, 0.0, 0.49], ["N", 0.1667, 0.3333, 0.49], ["N", 0.3333, 0.6667, 0.49], ["N", 0.3333, 0.1667, 0.49], ["N", 0.5, 0.5, 0.49], ["N", 0.6667, 0.8333, 0.49], ["N", 0.5, 0.0, 0.49], ["N", 0.6667, 0.3333, 0.49], ["N", 0.8333, 0.6667, 0.49], ["N", 0.8333, 0.1667, 0.49], ["Ga", 0.0, 0.5, 0.4514], ["Ga", 0.1667, 0.8333, 0.4514], ["Ga", 0.0, 0.0, 0.4514], ["Ga", 0.1667, 0.3333, 0.4514], ["Ga", 0.3333, 0.6667, 0.4514], ["Ga", 0.3333, 0.1667, 0.4514], ["Ga", 0.5, 0.5, 0.4514], ["Ga", 0.6667, 0.8333, 0.4514], ["Ga", 0.5, 0.0, 0.4514], ["Ga", 0.6667, 0.3333, 0.4514], ["Ga", 0.8333, 0.6667, 0.4514], ["Ga", 0.8333, 0.1667, 0.4514], ["N", 0.1667, 0.6667, 0.4387], ["N", 0.3333, 1.0, 0.4387], ["N", 0.1667, 0.1667, 0.4387], ["N", 0.3333, 0.5, 0.4387], ["N", 0.5, 0.8333, 0.4387], ["N", 0.5, 0.3333, 0.4387], ["N", 0.6667, 0.6667, 0.4387], ["N", 0.8333, 1.0, 0.4387], ["N", 0.6667, 0.1667, 0.4387], ["N", 0.8333, 0.5, 0.4387], ["N", 0.0, 0.8333, 0.4387], ["N", 1.0, 0.3333, 0.4387], ["Ga", 0.1667, 0.6667, 0.4001], ["Ga", 0.3333, 1.0, 0.4001], ["Ga", 0.1667, 0.1667, 0.4001], ["Ga", 0.3333, 0.5, 0.4001], ["Ga", 0.5, 0.8333, 0.4001], ["Ga", 0.5, 0.3333, 0.4001], ["Ga", 0.6667, 0.6667, 0.4001], ["Ga", 0.8333, 1.0, 0.4001], ["Ga", 0.6667, 0.1667, 0.4001], ["Ga", 0.8333, 0.5, 0.4001], ["Ga", 0.0, 0.8333, 0.4001], ["Ga", 1.0, 0.3333, 0.4001], ["N", 0.0, 0.5, 0.3875], ["N", 0.1667, 0.8333, 0.3875], ["N", 0.0, 0.0, 0.3875], ["N", 0.1667, 0.3333, 0.3875], ["N", 0.3333, 0.6667, 0.3875], ["N", 0.3333, 0.1667, 0.3875], ["N", 0.5, 0.5, 0.3875], ["N", 0.6667, 0.8333, 0.3875], ["N", 0.5, 0.0, 0.3875], ["N", 0.6667, 0.3333, 0.3875], ["N", 0.8333, 0.6667, 0.3875], ["N", 0.8333, 0.1667, 0.3875], ["Ga", 0.0, 0.5, 0.3488], ["Ga", 0.1667, 0.8333, 0.3488], ["Ga", 0.0, 0.0, 0.3488], ["Ga", 0.1667, 0.3333, 0.3488], ["Ga", 0.3333, 0.6667, 0.3488], ["Ga", 0.3333, 0.1667, 0.3488], ["Ga", 0.5, 0.5, 0.3488], ["Ga", 0.6667, 0.8333, 0.3488], ["Ga", 0.5, 0.0, 0.3488], ["Ga", 0.6667, 0.3333, 0.3488], ["Ga", 0.8333, 0.6667, 0.3488], ["Ga", 0.8333, 0.1667, 0.3488], ["N", 0.1667, 0.6667, 0.3362], ["N", 0.3333, 1.0, 0.3362], ["N", 0.1667, 0.1667, 0.3362], ["N", 0.3333, 0.5, 0.3362], ["N", 0.5, 0.8333, 0.3362], ["N", 0.5, 0.3333, 0.3362], ["N", 0.6667, 0.6667, 0.3362], ["N", 0.8333, 1.0, 0.3362], ["N", 0.6667, 0.1667, 0.3362], ["N", 0.8333, 0.5, 0.3362], ["N", 0.0, 0.8333, 0.3362], ["N", 1.0, 0.3333, 0.3362], ["H", 0.3333, 1.0, 0.3161], ["H", 0.1667, 0.1667, 0.3161], ["H", 0.3333, 0.5, 0.3161], ["H", 0.5, 0.8333, 0.3161], ["H", 0.6667, 0.6667, 0.3161], ["H", 0.6667, 0.1667, 0.3161], ["H", 0.8333, 0.5, 0.3161], ["H", 0.0, 0.8333, 0.3161], ["H", 1.0, 0.3333, 0.3161], ["Ga", 0.9967, 0.4984, 0.0014], ["Ga", 0.1688, 0.8336, 0.001], ["Ga", 0.999, 0.997, 0.9994], ["Ga", 0.1644, 0.3326, 0.0003], ["Ga", 0.3279, 0.661, 1.0], ["Ga", 0.3328, 0.1687, 0.9997], ["Ga", 0.4996, 0.5063, 0.0021], ["Ga", 0.6709, 0.8344, 0.9998], ["Ga", 0.4979, 0.9999, 0.0007], ["Ga", 0.6652, 0.3373, 0.0002], ["Ga", 0.8323, 0.6663, 0.0013], ["Ga", 0.8315, 0.1668, 0.0003], ["N", 0.1648, 0.6652, 0.0133], ["N", 0.3349, 0.0039, 0.0129], ["N", 0.1647, 0.1651, 0.0117], ["N", 0.3293, 0.4984, 0.0136], ["N", 0.4992, 0.8309, 0.0113], ["N", 0.498, 0.337, 0.0127], ["N", 0.6677, 0.6704, 0.0139], ["N", 0.8345, 0.0014, 0.0126], ["N", 0.6639, 0.1685, 0.0122], ["N", 0.8312, 0.4996, 0.0131], ["N", 0.0021, 0.8327, 0.0129], ["N", 0.9963, 0.3304, 0.0131], ["Ga", 0.1666, 0.6664, 0.0515], ["Ga", 0.3337, 0.0009, 0.0514], ["Ga", 0.1664, 0.1664, 0.0508], ["Ga", 0.3325, 0.4998, 0.0517], ["Ga", 0.5001, 0.8325, 0.0508], ["Ga", 0.4997, 0.3337, 0.0513], ["Ga", 0.667, 0.6676, 0.0519], ["Ga", 0.8338, 0.0001, 0.0511], ["Ga", 0.6666, 0.1672, 0.0511], ["Ga", 0.8331, 0.5, 0.0515], ["Ga", 0.0006, 0.8335, 0.0513], ["Ga", 0.9996, 0.3327, 0.0514], ["N", 0.0, 0.5, 0.0639], ["N", 0.1667, 0.8333, 0.0639], ["N", 0.0, 0.0, 0.0639], ["N", 0.1667, 0.3333, 0.0639], ["N", 0.3333, 0.6667, 0.0639], ["N", 0.3333, 0.1667, 0.0639], ["N", 0.5, 0.5, 0.0639], ["N", 0.6667, 0.8333, 0.0639], ["N", 0.5, 0.0, 0.0639], ["N", 0.6667, 0.3333, 0.0639], ["N", 0.8333, 0.6667, 0.0639], ["N", 0.8333, 0.1667, 0.0639], ["Ga", 0.0, 0.5, 0.1026], ["Ga", 0.1667, 0.8333, 0.1026], ["Ga", 0.0, 0.0, 0.1026], ["Ga", 0.1667, 0.3333, 0.1026], ["Ga", 0.3333, 0.6667, 0.1026], ["Ga", 0.3333, 0.1667, 0.1026], ["Ga", 0.5, 0.5, 0.1026], ["Ga", 0.6667, 0.8333, 0.1026], ["Ga", 0.5, 0.0, 0.1026], ["Ga", 0.6667, 0.3333, 0.1026], ["Ga", 0.8333, 0.6667, 0.1026], ["Ga", 0.8333, 0.1667, 0.1026], ["N", 0.1667, 0.6667, 0.1152], ["N", 0.3333, 1.0, 0.1152], ["N", 0.1667, 0.1667, 0.1152], ["N", 0.3333, 0.5, 0.1152], ["N", 0.5, 0.8333, 0.1152], ["N", 0.5, 0.3333, 0.1152], ["N", 0.6667, 0.6667, 0.1152], ["N", 0.8333, 1.0, 0.1152], ["N", 0.6667, 0.1667, 0.1152], ["N", 0.8333, 0.5, 0.1152], ["N", 0.0, 0.8333, 0.1152], ["N", 1.0, 0.3333, 0.1152], ["Ga", 0.1667, 0.6667, 0.1538], ["Ga", 0.3333, 1.0, 0.1538], ["Ga", 0.1667, 0.1667, 0.1538], ["Ga", 0.3333, 0.5, 0.1538], ["Ga", 0.5, 0.8333, 0.1538], ["Ga", 0.5, 0.3333, 0.1538], ["Ga", 0.6667, 0.6667, 0.1538], ["Ga", 0.8333, 1.0, 0.1538], ["Ga", 0.6667, 0.1667, 0.1538], ["Ga", 0.8333, 0.5, 0.1538], ["Ga", 0.0, 0.8333, 0.1538], ["Ga", 1.0, 0.3333, 0.1538], ["N", 0.0, 0.5, 0.1665], ["N", 0.1667, 0.8333, 0.1665], ["N", 0.0, 0.0, 0.1665], ["N", 0.1667, 0.3333, 0.1665], ["N", 0.3333, 0.6667, 0.1665], ["N", 0.3333, 0.1667, 0.1665], ["N", 0.5, 0.5, 0.1665], ["N", 0.6667, 0.8333, 0.1665], ["N", 0.5, 0.0, 0.1665], ["N", 0.6667, 0.3333, 0.1665], ["N", 0.8333, 0.6667, 0.1665], ["N", 0.8333, 0.1667, 0.1665], ["Ga", 0.0, 0.5, 0.2051], ["Ga", 0.1667, 0.8333, 0.2051], ["Ga", 0.0, 0.0, 0.2051], ["Ga", 0.1667, 0.3333, 0.2051], ["Ga", 0.3333, 0.6667, 0.2051], ["Ga", 0.3333, 0.1667, 0.2051], ["Ga", 0.5, 0.5, 0.2051], ["Ga", 0.6667, 0.8333, 0.2051], ["Ga", 0.5, 0.0, 0.2051], ["Ga", 0.6667, 0.3333, 0.2051], ["Ga", 0.8333, 0.6667, 0.2051], ["Ga", 0.8333, 0.1667, 0.2051], ["N", 0.1667, 0.6667, 0.2177], ["N", 0.3333, 1.0, 0.2177], ["N", 0.1667, 0.1667, 0.2177], ["N", 0.3333, 0.5, 0.2177], ["N", 0.5, 0.8333, 0.2177], ["N", 0.5, 0.3333, 0.2177], ["N", 0.6667, 0.6667, 0.2177], ["N", 0.8333, 1.0, 0.2177], ["N", 0.6667, 0.1667, 0.2177], ["N", 0.8333, 0.5, 0.2177], ["N", 0.0, 0.8333, 0.2177], ["N", 1.0, 0.3333, 0.2177], ["H", 0.3333, 1.0, 0.2379], ["H", 0.1667, 0.1667, 0.2379], ["H", 0.3333, 0.5, 0.2379], ["H", 0.5, 0.8333, 0.2379], ["H", 0.6667, 0.6667, 0.2379], ["H", 0.6667, 0.1667, 0.2379], ["H", 0.8333, 0.5, 0.2379], ["H", 0.0, 0.8333, 0.2379], ["H", 1.0, 0.3333, 0.2379], ["O", 0.7161, 0.2821, 0.8853], ["Nb", 0.1951, 0.1548, 0.612], ["Nb", 0.5109, 0.6093, 0.7392], ["O", 0.5543, 0.7029, 0.7704], ["Nb", 0.0772, 0.6227, 0.6139], ["O", 0.1349, 0.7706, 0.5904], ["O", 0.4419, 0.4183, 0.7512], ["O", 0.0827, 0.9158, 0.8811], ["O", 0.5015, 0.9823, 0.9626], ["O", 0.5027, 0.197, 0.7796], ["O", 0.0049, 0.4856, 0.5877], ["Nb", 0.0979, 0.0646, 0.7239], ["O", 0.1592, 0.3539, 0.9645], ["O", 0.4893, 0.8002, 0.9291], ["Nb", 0.1047, 0.7834, 0.8988], ["B", 0.0234, 0.5217, 0.865], ["Nb", 0.1199, 0.471, 0.9442], ["O", 0.0157, 0.2186, 0.6321], ["O", 0.7721, 0.6369, 0.5882], ["Nb", 0.634, 0.1817, 0.7531], ["O", 0.1353, 0.5039, 0.8677], ["O", 0.7022, 0.8642, 0.9619], ["O", 0.6721, 0.7873, 0.589], ["O", 0.0323, 0.3655, 0.9151], ["O", 0.2382, 0.7079, 0.6372], ["Nb", 0.2773, 0.0458, 0.6626], ["O", 0.2082, 0.1162, 0.7559], ["O", 0.6876, 0.0843, 0.9106], ["O", 0.8969, 0.4211, 0.8558], ["O", 0.2026, 0.8501, 0.6686], ["O", 0.3309, 0.2922, 0.803], ["O", 0.5049, 0.91, 0.7557], ["O", 0.7049, 0.7125, 0.7294], ["Nb", 0.5841, 0.6639, 0.6722], ["O", 0.4516, 0.1194, 0.7313], ["O", 0.8114, 0.1492, 0.6649], ["O", 0.3518, 0.1852, 0.9631], ["O", 0.9892, 0.4812, 0.9652], ["O", 0.4639, 0.08, 0.6851], ["O", 0.3892, 0.8893, 0.7148], ["Nb", 0.4912, 0.6091, 0.9334], ["O", 0.3043, 0.5109, 0.9155], ["O", 0.1655, 0.4699, 0.6269], ["B", 0.4316, 0.0283, 0.712], ["B", 0.4303, 0.8313, 0.7347], ["O", 0.6369, 0.1575, 0.6367], ["O", 0.6258, 0.834, 0.6783], ["O", 0.6912, 0.1379, 0.7161], ["Nb", 0.6653, 0.9158, 0.778], ["O", 0.6467, 0.3552, 0.964], ["O", 0.9816, 0.9618, 0.9637], ["O", 0.8188, 0.1704, 0.5925], ["Nb", 0.3169, 0.8108, 0.9408], ["O", 0.0412, 0.6504, 0.8716], ["O", 0.0369, 0.1764, 0.7187], ["O", 0.1269, 0.0252, 0.6406], ["Nb", 0.5005, 0.2882, 0.9407], ["O", 0.7441, 0.3664, 0.6798], ["O", 0.4776, 0.6117, 0.6387], ["O", 0.8503, 0.0001, 0.8591], ["O", 0.3225, 0.1316, 0.5894], ["Nb", 0.0124, 0.047, 0.8816], ["O", 0.1613, 0.6558, 0.9234], ["B", 0.8212, 0.8299, 0.7391], ["Nb", 0.8384, 0.2233, 0.6279], ["O", 0.9671, 0.7514, 0.9228], ["O", 0.364, 0.9585, 0.6365], ["O", 0.2447, 0.3389, 0.588], ["O", 0.2932, 0.9052, 0.9113], ["O", 0.4806, 0.5514, 0.6998], ["O", 0.5398, 0.1795, 0.9171], ["O", 0.3302, 0.6362, 0.5892], ["Nb", 0.1789, 0.3823, 0.8879], ["O", 0.7755, 0.1717, 0.8519], ["O", 0.2169, 0.8448, 0.9659], ["O", 0.3141, 0.4037, 0.8621], ["O", 0.659, 0.9045, 0.8114], ["O", 0.9453, 0.878, 0.7256], ["O", 0.9987, 0.2263, 0.8691], ["Nb", 0.6783, 0.1761, 0.682], ["O", 0.1593, 0.2058, 0.8996], ["O", 0.7385, 0.3581, 0.7495], ["O", 0.2987, 0.6445, 0.9632], ["O", 0.4987, 0.5626, 0.9675], ["B", 0.8689, 0.1311, 0.8583], ["O", 0.2196, 0.0913, 0.6945], ["Nb", 0.356, 0.5186, 0.6109], ["O", 0.3876, 0.1897, 0.6366], ["B", 0.7973, 0.292, 0.8641], ["O", 0.6705, 0.7024, 0.9213], ["O", 0.819, 0.9025, 0.7605], ["O", 0.9509, 0.6527, 0.6332], ["B", 0.1372, 0.34, 0.6341], ["O", 0.81, 0.6766, 0.966], ["Nb", 0.4979, 0.1356, 0.611], ["Nb", 0.8582, 0.8184, 0.9415], ["O", 0.0472, 0.0531, 0.5898], ["O", 0.2576, 0.3299, 0.6361], ["O", 0.6136, 0.2794, 0.5889], ["B", 0.648, 0.1807, 0.9034], ["O", 0.4018, 0.6955, 0.7307], ["O", 0.644, 0.4378, 0.6327], ["O", 0.4808, 0.9948, 0.5891], ["O", 0.5235, 0.5387, 0.5891], ["B", 0.272, 0.8319, 0.6475], ["Nb", 0.378, 0.2525, 0.7708], ["Nb", 0.6582, 0.9939, 0.9442], ["O", 0.4319, 0.215, 0.8537], ["B", 0.6642, 0.661, 0.5905], ["O", 0.4867, 0.4272, 0.9237], ["Nb", 0.3093, 0.2531, 0.8417], ["Nb", 0.7862, 0.5149, 0.6529], ["O", 0.7498, 0.6463, 0.6701], ["O", 0.136, 0.1043, 0.8473], ["O", 0.8945, 0.4043, 0.6344], ["O", 0.7349, 0.1161, 0.7728], ["O", 0.7895, 0.1395, 0.9642], ["O", 0.9026, 0.9591, 0.9117]]}, "structure_after_r2scan": {"lattice_angstrom": [[9.567, 5.524, 0.0], [-9.567, 5.524, 0.0], [0.0, 0.0, 50.651]], "sites_fractional": [["Ga", 0.0018, 0.4988, 0.5527], ["Ga", 0.1644, 0.8279, 0.5553], ["Ga", 0.0028, 0.0049, 0.5549], ["Ga", 0.1735, 0.3349, 0.5535], ["Ga", 0.3336, 0.6681, 0.5527], ["Ga", 0.331, 0.1628, 0.5522], ["Ga", 0.5002, 0.5013, 0.5518], ["Ga", 0.6677, 0.8324, 0.5541], ["Ga", 0.4989, 0.0006, 0.5539], ["Ga", 0.6645, 0.3323, 0.5543], ["Ga", 0.8302, 0.6649, 0.5536], ["Ga", 0.8319, 0.1687, 0.5562], ["N", 0.1676, 0.6665, 0.5404], ["N", 0.3292, 0.9947, 0.5412], ["N", 0.1678, 0.1673, 0.5402], ["N", 0.335, 0.5027, 0.5402], ["N", 0.5021, 0.8356, 0.5418], ["N", 0.498, 0.3328, 0.5412], ["N", 0.6659, 0.6668, 0.5392], ["N", 0.8341, 0.0027, 0.5429], ["N", 0.667, 0.167, 0.5415], ["N", 0.8321, 0.4981, 0.5416], ["N", 0.9996, 0.8347, 0.5428], ["N", 0.0021, 0.3297, 0.5421], ["Ga", 0.1669, 0.6672, 0.5024], ["Ga", 0.3324, 0.9985, 0.5028], ["Ga", 0.1666, 0.1668, 0.5023], ["Ga", 0.3334, 0.5003, 0.5021], ["Ga", 0.5008, 0.8339, 0.503], ["Ga", 0.5001, 0.3334, 0.5025], ["Ga", 0.6668, 0.6671, 0.5019], ["Ga", 0.8336, 0.0008, 0.5036], ["Ga", 0.6671, 0.1667, 0.5031], ["Ga", 0.8327, 0.4997, 0.5029], ["Ga", 0.0002, 0.8339, 0.5035], ["Ga", 0.0, 0.332, 0.5032], ["N", 0.0, 0.5, 0.49], ["N", 0.1667, 0.8333, 0.49], ["N", 0.0, 0.0, 0.49], ["N", 0.1667, 0.3333, 0.49], ["N", 0.3333, 0.6667, 0.49], ["N", 0.3333, 0.1667, 0.49], ["N", 0.5, 0.5, 0.49], ["N", 0.6667, 0.8333, 0.49], ["N", 0.5, 0.0, 0.49], ["N", 0.6667, 0.3333, 0.49], ["N", 0.8333, 0.6667, 0.49], ["N", 0.8333, 0.1667, 0.49], ["Ga", 0.0, 0.5, 0.4514], ["Ga", 0.1667, 0.8333, 0.4514], ["Ga", 0.0, 0.0, 0.4514], ["Ga", 0.1667, 0.3333, 0.4514], ["Ga", 0.3333, 0.6667, 0.4514], ["Ga", 0.3333, 0.1667, 0.4514], ["Ga", 0.5, 0.5, 0.4514], ["Ga", 0.6667, 0.8333, 0.4514], ["Ga", 0.5, 0.0, 0.4514], ["Ga", 0.6667, 0.3333, 0.4514], ["Ga", 0.8333, 0.6667, 0.4514], ["Ga", 0.8333, 0.1667, 0.4514], ["N", 0.1667, 0.6667, 0.4387], ["N", 0.3333, 1.0, 0.4387], ["N", 0.1667, 0.1667, 0.4387], ["N", 0.3333, 0.5, 0.4387], ["N", 0.5, 0.8333, 0.4387], ["N", 0.5, 0.3333, 0.4387], ["N", 0.6667, 0.6667, 0.4387], ["N", 0.8333, 1.0, 0.4387], ["N", 0.6667, 0.1667, 0.4387], ["N", 0.8333, 0.5, 0.4387], ["N", 0.0, 0.8333, 0.4387], ["N", 1.0, 0.3333, 0.4387], ["Ga", 0.1667, 0.6667, 0.4001], ["Ga", 0.3333, 1.0, 0.4001], ["Ga", 0.1667, 0.1667, 0.4001], ["Ga", 0.3333, 0.5, 0.4001], ["Ga", 0.5, 0.8333, 0.4001], ["Ga", 0.5, 0.3333, 0.4001], ["Ga", 0.6667, 0.6667, 0.4001], ["Ga", 0.8333, 1.0, 0.4001], ["Ga", 0.6667, 0.1667, 0.4001], ["Ga", 0.8333, 0.5, 0.4001], ["Ga", 0.0, 0.8333, 0.4001], ["Ga", 1.0, 0.3333, 0.4001], ["N", 0.0, 0.5, 0.3875], ["N", 0.1667, 0.8333, 0.3875], ["N", 0.0, 0.0, 0.3875], ["N", 0.1667, 0.3333, 0.3875], ["N", 0.3333, 0.6667, 0.3875], ["N", 0.3333, 0.1667, 0.3875], ["N", 0.5, 0.5, 0.3875], ["N", 0.6667, 0.8333, 0.3875], ["N", 0.5, 0.0, 0.3875], ["N", 0.6667, 0.3333, 0.3875], ["N", 0.8333, 0.6667, 0.3875], ["N", 0.8333, 0.1667, 0.3875], ["Ga", 0.0, 0.5, 0.3488], ["Ga", 0.1667, 0.8333, 0.3488], ["Ga", 0.0, 0.0, 0.3488], ["Ga", 0.1667, 0.3333, 0.3488], ["Ga", 0.3333, 0.6667, 0.3488], ["Ga", 0.3333, 0.1667, 0.3488], ["Ga", 0.5, 0.5, 0.3488], ["Ga", 0.6667, 0.8333, 0.3488], ["Ga", 0.5, 0.0, 0.3488], ["Ga", 0.6667, 0.3333, 0.3488], ["Ga", 0.8333, 0.6667, 0.3488], ["Ga", 0.8333, 0.1667, 0.3488], ["N", 0.1667, 0.6667, 0.3362], ["N", 0.3333, 1.0, 0.3362], ["N", 0.1667, 0.1667, 0.3362], ["N", 0.3333, 0.5, 0.3362], ["N", 0.5, 0.8333, 0.3362], ["N", 0.5, 0.3333, 0.3362], ["N", 0.6667, 0.6667, 0.3362], ["N", 0.8333, 1.0, 0.3362], ["N", 0.6667, 0.1667, 0.3362], ["N", 0.8333, 0.5, 0.3362], ["N", 0.0, 0.8333, 0.3362], ["N", 1.0, 0.3333, 0.3362], ["H", 0.3333, 1.0, 0.3161], ["H", 0.1667, 0.1667, 0.3161], ["H", 0.3333, 0.5, 0.3161], ["H", 0.5, 0.8333, 0.3161], ["H", 0.6667, 0.6667, 0.3161], ["H", 0.6667, 0.1667, 0.3161], ["H", 0.8333, 0.5, 0.3161], ["H", 0.0, 0.8333, 0.3161], ["H", 1.0, 0.3333, 0.3161], ["Ga", 0.9984, 0.498, 0.0005], ["Ga", 0.1698, 0.8336, 0.0008], ["Ga", 0.0004, 0.9976, 0.9991], ["Ga", 0.166, 0.3329, 0.0002], ["Ga", 0.329, 0.661, 1.0], ["Ga", 0.3348, 0.1694, 0.9994], ["Ga", 0.5012, 0.5072, 0.0018], ["Ga", 0.6728, 0.8346, 0.9994], ["Ga", 0.4989, 0.9998, 0.0007], ["Ga", 0.6667, 0.3376, 0.0004], ["Ga", 0.8348, 0.6675, 0.0003], ["Ga", 0.8319, 0.1669, 0.0004], ["N", 0.1654, 0.6648, 0.0132], ["N", 0.3359, 0.004, 0.0128], ["N", 0.1666, 0.1654, 0.0116], ["N", 0.3311, 0.4988, 0.0136], ["N", 0.5009, 0.8311, 0.0114], ["N", 0.4995, 0.3378, 0.0126], ["N", 0.6703, 0.6709, 0.0136], ["N", 0.8359, 0.0017, 0.0126], ["N", 0.6643, 0.1685, 0.0125], ["N", 0.8337, 0.5007, 0.0127], ["N", 0.0036, 0.8336, 0.0127], ["N", 0.9978, 0.3306, 0.013], ["Ga", 0.1664, 0.6663, 0.0513], ["Ga", 0.3337, 0.0009, 0.0513], ["Ga", 0.1665, 0.1663, 0.0506], ["Ga", 0.3326, 0.4998, 0.0516], ["Ga", 0.5003, 0.8325, 0.0507], ["Ga", 0.4997, 0.3338, 0.0512], ["Ga", 0.6676, 0.6678, 0.0516], ["Ga", 0.834, 0.0002, 0.051], ["Ga", 0.6665, 0.1671, 0.0512], ["Ga", 0.8337, 0.5004, 0.0512], ["Ga", 0.0005, 0.8335, 0.0511], ["Ga", 0.9998, 0.3329, 0.0513], ["N", 0.0, 0.5, 0.0639], ["N", 0.1667, 0.8333, 0.0639], ["N", 0.0, 0.0, 0.0639], ["N", 0.1667, 0.3333, 0.0639], ["N", 0.3333, 0.6667, 0.0639], ["N", 0.3333, 0.1667, 0.0639], ["N", 0.5, 0.5, 0.0639], ["N", 0.6667, 0.8333, 0.0639], ["N", 0.5, 0.0, 0.0639], ["N", 0.6667, 0.3333, 0.0639], ["N", 0.8333, 0.6667, 0.0639], ["N", 0.8333, 0.1667, 0.0639], ["Ga", 0.0, 0.5, 0.1026], ["Ga", 0.1667, 0.8333, 0.1026], ["Ga", 0.0, 0.0, 0.1026], ["Ga", 0.1667, 0.3333, 0.1026], ["Ga", 0.3333, 0.6667, 0.1026], ["Ga", 0.3333, 0.1667, 0.1026], ["Ga", 0.5, 0.5, 0.1026], ["Ga", 0.6667, 0.8333, 0.1026], ["Ga", 0.5, 0.0, 0.1026], ["Ga", 0.6667, 0.3333, 0.1026], ["Ga", 0.8333, 0.6667, 0.1026], ["Ga", 0.8333, 0.1667, 0.1026], ["N", 0.1667, 0.6667, 0.1152], ["N", 0.3333, 1.0, 0.1152], ["N", 0.1667, 0.1667, 0.1152], ["N", 0.3333, 0.5, 0.1152], ["N", 0.5, 0.8333, 0.1152], ["N", 0.5, 0.3333, 0.1152], ["N", 0.6667, 0.6667, 0.1152], ["N", 0.8333, 1.0, 0.1152], ["N", 0.6667, 0.1667, 0.1152], ["N", 0.8333, 0.5, 0.1152], ["N", 0.0, 0.8333, 0.1152], ["N", 1.0, 0.3333, 0.1152], ["Ga", 0.1667, 0.6667, 0.1538], ["Ga", 0.3333, 1.0, 0.1538], ["Ga", 0.1667, 0.1667, 0.1538], ["Ga", 0.3333, 0.5, 0.1538], ["Ga", 0.5, 0.8333, 0.1538], ["Ga", 0.5, 0.3333, 0.1538], ["Ga", 0.6667, 0.6667, 0.1538], ["Ga", 0.8333, 1.0, 0.1538], ["Ga", 0.6667, 0.1667, 0.1538], ["Ga", 0.8333, 0.5, 0.1538], ["Ga", 0.0, 0.8333, 0.1538], ["Ga", 1.0, 0.3333, 0.1538], ["N", 0.0, 0.5, 0.1665], ["N", 0.1667, 0.8333, 0.1665], ["N", 0.0, 0.0, 0.1665], ["N", 0.1667, 0.3333, 0.1665], ["N", 0.3333, 0.6667, 0.1665], ["N", 0.3333, 0.1667, 0.1665], ["N", 0.5, 0.5, 0.1665], ["N", 0.6667, 0.8333, 0.1665], ["N", 0.5, 0.0, 0.1665], ["N", 0.6667, 0.3333, 0.1665], ["N", 0.8333, 0.6667, 0.1665], ["N", 0.8333, 0.1667, 0.1665], ["Ga", 0.0, 0.5, 0.2051], ["Ga", 0.1667, 0.8333, 0.2051], ["Ga", 0.0, 0.0, 0.2051], ["Ga", 0.1667, 0.3333, 0.2051], ["Ga", 0.3333, 0.6667, 0.2051], ["Ga", 0.3333, 0.1667, 0.2051], ["Ga", 0.5, 0.5, 0.2051], ["Ga", 0.6667, 0.8333, 0.2051], ["Ga", 0.5, 0.0, 0.2051], ["Ga", 0.6667, 0.3333, 0.2051], ["Ga", 0.8333, 0.6667, 0.2051], ["Ga", 0.8333, 0.1667, 0.2051], ["N", 0.1667, 0.6667, 0.2177], ["N", 0.3333, 1.0, 0.2177], ["N", 0.1667, 0.1667, 0.2177], ["N", 0.3333, 0.5, 0.2177], ["N", 0.5, 0.8333, 0.2177], ["N", 0.5, 0.3333, 0.2177], ["N", 0.6667, 0.6667, 0.2177], ["N", 0.8333, 1.0, 0.2177], ["N", 0.6667, 0.1667, 0.2177], ["N", 0.8333, 0.5, 0.2177], ["N", 0.0, 0.8333, 0.2177], ["N", 1.0, 0.3333, 0.2177], ["H", 0.3333, 1.0, 0.2379], ["H", 0.1667, 0.1667, 0.2379], ["H", 0.3333, 0.5, 0.2379], ["H", 0.5, 0.8333, 0.2379], ["H", 0.6667, 0.6667, 0.2379], ["H", 0.6667, 0.1667, 0.2379], ["H", 0.8333, 0.5, 0.2379], ["H", 0.0, 0.8333, 0.2379], ["H", 1.0, 0.3333, 0.2379], ["O", 0.7234, 0.274, 0.8852], ["Nb", 0.1967, 0.1754, 0.6117], ["Nb", 0.5089, 0.6707, 0.7388], ["O", 0.5513, 0.7579, 0.7704], ["Nb", 0.0801, 0.6345, 0.6148], ["O", 0.1422, 0.7813, 0.5908], ["O", 0.4485, 0.4776, 0.7505], ["O", 0.1005, 0.9076, 0.879], ["O", 0.5, 0.9786, 0.9631], ["O", 0.5684, 0.3031, 0.7768], ["O", 0.0076, 0.498, 0.5881], ["Nb", 0.1059, 0.1128, 0.7243], ["O", 0.1648, 0.3507, 0.9645], ["O", 0.4923, 0.7984, 0.9302], ["Nb", 0.1095, 0.7716, 0.8982], ["B", 0.0267, 0.5096, 0.8649], ["Nb", 0.1245, 0.4658, 0.9436], ["O", 0.0169, 0.247, 0.6312], ["O", 0.7718, 0.6421, 0.588], ["Nb", 0.6775, 0.2552, 0.7517], ["O", 0.145, 0.5024, 0.8679], ["O", 0.7095, 0.8676, 0.9619], ["O", 0.6712, 0.7922, 0.5893], ["O", 0.0451, 0.3595, 0.9143], ["O", 0.2339, 0.7333, 0.6398], ["Nb", 0.2768, 0.0772, 0.6633], ["O", 0.2324, 0.1604, 0.7531], ["O", 0.6979, 0.0782, 0.9108], ["O", 0.906, 0.4029, 0.855], ["O", 0.202, 0.8831, 0.6705], ["O", 0.3486, 0.3104, 0.7989], ["O", 0.5105, 0.9743, 0.7582], ["O", 0.7014, 0.7725, 0.7291], ["Nb", 0.5899, 0.7025, 0.6717], ["O", 0.4785, 0.2101, 0.7321], ["O", 0.8145, 0.1805, 0.6648], ["O", 0.3591, 0.1858, 0.9629], ["O", 0.9918, 0.4734, 0.9646], ["O", 0.4665, 0.1379, 0.6865], ["O", 0.3849, 0.9657, 0.7197], ["Nb", 0.5013, 0.6101, 0.9329], ["O", 0.3168, 0.5114, 0.9151], ["O", 0.1718, 0.4987, 0.6271], ["B", 0.4412, 0.1049, 0.7141], ["B", 0.4351, 0.9022, 0.7368], ["O", 0.6354, 0.1838, 0.6375], ["O", 0.6351, 0.8749, 0.6756], ["O", 0.6855, 0.1691, 0.7154], ["Nb", 0.6677, 0.9709, 0.7785], ["O", 0.6514, 0.3547, 0.9643], ["O", 0.9882, 0.9681, 0.9633], ["O", 0.8141, 0.1815, 0.5926], ["Nb", 0.3186, 0.8066, 0.9413], ["O", 0.0307, 0.6306, 0.8725], ["O", 0.0566, 0.2357, 0.7221], ["O", 0.1252, 0.0562, 0.6416], ["Nb", 0.5086, 0.2858, 0.9405], ["O", 0.7538, 0.4001, 0.6798], ["O", 0.4823, 0.6379, 0.6383], ["O", 0.8801, 0.9972, 0.8576], ["O", 0.3217, 0.1439, 0.5891], ["Nb", 0.0449, 0.0492, 0.8793], ["O", 0.166, 0.6489, 0.9231], ["B", 0.8206, 0.8849, 0.7399], ["Nb", 0.8376, 0.2457, 0.6275], ["O", 0.9777, 0.7514, 0.9223], ["O", 0.3645, 0.9842, 0.6384], ["O", 0.2398, 0.3511, 0.5884], ["O", 0.2976, 0.8984, 0.9116], ["O", 0.4775, 0.6054, 0.6996], ["O", 0.5521, 0.1747, 0.9182], ["O", 0.3356, 0.6532, 0.5892], ["Nb", 0.1958, 0.3827, 0.8867], ["O", 0.7856, 0.1542, 0.8544], ["O", 0.2156, 0.8404, 0.9659], ["O", 0.3308, 0.4091, 0.8608], ["O", 0.6555, 0.9575, 0.8119], ["O", 0.9443, 0.9314, 0.7266], ["O", 0.0202, 0.2245, 0.8677], ["Nb", 0.6801, 0.2099, 0.6809], ["O", 0.1811, 0.2084, 0.8989], ["O", 0.806, 0.42, 0.7442], ["O", 0.2979, 0.6407, 0.9636], ["O", 0.5053, 0.5674, 0.9674], ["B", 0.8889, 0.1249, 0.8583], ["O", 0.2206, 0.1322, 0.694], ["Nb", 0.3628, 0.5375, 0.6112], ["O", 0.3845, 0.2136, 0.6352], ["B", 0.8057, 0.2782, 0.8645], ["O", 0.681, 0.7106, 0.921], ["O", 0.8178, 0.9493, 0.7624], ["O", 0.9567, 0.6762, 0.6327], ["B", 0.1393, 0.3667, 0.6337], ["O", 0.8225, 0.6827, 0.9651], ["Nb", 0.4942, 0.1507, 0.6111], ["Nb", 0.8714, 0.8258, 0.9402], ["O", 0.0482, 0.0649, 0.5899], ["O", 0.2584, 0.3549, 0.6363], ["O", 0.6143, 0.2945, 0.5894], ["B", 0.6579, 0.1746, 0.9038], ["O", 0.4129, 0.7715, 0.7299], ["O", 0.6501, 0.4675, 0.633], ["O", 0.48, 0.0087, 0.5898], ["O", 0.5221, 0.544, 0.5893], ["B", 0.2683, 0.8587, 0.6493], ["Nb", 0.4113, 0.3058, 0.765], ["Nb", 0.658, 0.9912, 0.9446], ["O", 0.4759, 0.2532, 0.8462], ["B", 0.6645, 0.6663, 0.5907], ["O", 0.5021, 0.4304, 0.9241], ["Nb", 0.3379, 0.2735, 0.8372], ["Nb", 0.7925, 0.5481, 0.6531], ["O", 0.7507, 0.6749, 0.6705], ["O", 0.176, 0.1148, 0.847], ["O", 0.898, 0.4278, 0.634], ["O", 0.7586, 0.1744, 0.7726], ["O", 0.7858, 0.1388, 0.9647], ["O", 0.9325, 0.9585, 0.9099]]}, "definitions": "The barrier for holes is the channel's valence edge less the insulator's, and that for electrons is the insulator's conduction edge less the channel's. By our own rule, the glass's valence edge passes over one filled level for every 20 anions, which in oxides usually puts it 0.2 to 0.7 eV under the highest, and with nitrogen can put it further. Its conduction edge passes over up to as many empty levels that are spread over fewer than ten atoms.", "run_times": ["r²SCAN and HSE06 on the channel's crystal (4 atoms): 11 s on 16 vCPUs (Intel Xeon).", "melt, quench and vibrations of the glass with PET-MAD, 6 runs (109 atoms): 901 to 1,886 s each on 4 vCPUs (AMD EPYC, Intel Xeon).", "r²SCAN relaxation of the glass in the DFT code, 6 runs (109 atoms): 312 to 1,096 s each on 16 vCPUs (AMD EPYC, Intel Xeon).", "levels of the glass in the DFT code, once with HSE06 and twice with dielectric-dependent PBE0, 6 runs (109 atoms): 533 to 771 s each on 16 vCPUs (AMD EPYC, Intel Xeon).", "melt and quench of the insulator on the channel with PET-MAD, 10 runs (286 atoms): 765 to 1,437 s each on 16 vCPUs (AMD EPYC, Intel Xeon).", "r²SCAN relaxation of the stack in the DFT code, 10 runs (376 atoms): 682 to 1,207 s each on 16 vCPUs (Intel Xeon)."]}